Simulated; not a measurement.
{"subject": "γ-InSe with N on 6.25% of the Se sites (1.1×10²¹ cm⁻³)", "series": ["Dopants on 6.25% of the Se sites of γ-InSe (1.1×10²¹ cm⁻³)", "N on Se in γ-InSe"], "host": {"name": "γ-InSe", "space_group": "R3m", "conventional_vectors_ang": {"a": [4.019, 0.0, 0.0], "b": [-2.01, 3.481, 0.0], "c": [0.0, 0.0, 25.252]}, "about": "Its lattice was relaxed beforehand in our DFT code, with r²SCAN+rVV10. It's the bulk layered crystal, and not a monolayer. Where the cell has several layers, only one holds a dopant.", "conduction_edge_at": "Z", "valence_edge_at": "Z"}, "cell": {"about": "One neutral dopant in a periodic cell with the undoped lattice, so the dopants form an ordered array, all of them substitutional, with no pairs, clusters or compensating defects. It doesn't show whether so much can be dissolved, or how much of it would be active in a real sample. In particular, one neutral dopant can't form a negative DX centre by taking another's electron.", "formula": "In16Se15N", "nearest_dopants_apart_ang": 8.0, "vectors_ang": [[-8.038, 0.0, 0.0], [-4.019, -6.961, 0.0], [0.0, -4.641, 16.835]]}, "structure": {"method": "r²SCAN+rVV10 in VASP 6.6.1 (our patched build), on a k-mesh of 4×4×4, shifted off Γ, with our own optimiser. PBEsol first relaxed 12 starts with no symmetry in a cell of 64 atoms: the dopant on each of the 2 distinct sites, and on the best one or two, with its neighbours moved out or in, with a bond broken in either of two ways, and shaken. r²SCAN+rVV10 then relaxed the lowest few there, each with the symmetry that it nearly had, and the best once more with no symmetry and a bond stretched. The lowest, and up to three others that might be lower at this concentration, were then relaxed in this cell. A form with less symmetry is taken only if it's lower by about 0.03 eV. In r²SCAN+rVV10, a dopant whose valence differs from the replaced atom's began with a moment, and unless one is given lost it, or was lower without it. A hybrid's own relaxation, which wasn't run, might trap a carrier that this leaves free.", "site": "Se 3a, beside 3 In (in its layer's upper half, along z)", "point_group": "3m", "keeps_the_site's_symmetry": true, "dopant's_move_ang": 0.64, "bonds_ang": ["In 2.173", "In 2.173", "In 2.173"], "moment_bohr_magnetons": 0.98, "the_replaced_atom's_bonds_ang": ["In 2.645", "In 2.645", "In 2.645"], "atoms_near_the_dopant_ang": ["N 0.000 0.000 0.000", "In 1.825 1.054 -0.529", "In 0.000 -2.108 -0.529", "In -1.825 1.054 -0.529"], "other_forms": [{"energy_over_it_eV": 0.01, "site": "Se 3a, beside 3 In (in its layer's lower half, along z)", "point_group": "3m", "keeps_the_site's_symmetry": true, "dopant's_move_ang": 0.65, "bonds_ang": ["In 2.173", "In 2.173", "In 2.173"], "moment_bohr_magnetons": 0.98}], "notes": ["Another site or form lies close, and the other methods might prefer it."]}, "lattice_strain": {"method": "r²SCAN+rVV10 in VASP 6.6.1 (our patched build): the doped cell's stress, less the undoped cell's and corrected for the plane waves' cutoff and the forces left on its atoms, over the host's stiffness. This is the strain that would free the cell, to first order, averaged over the dopant's orientations. It includes the free carriers' own effect. The bands below are at the undoped lattice, and the gap's further change is the undoped host's under this strain, in r²SCAN+rVV10.", "known_error": "Against measured lattices, for 17 dopants in Si, Ge, diamond, GaAs, GaSb and two oxides, the median error in the strain over the dopants' density was 0.25 Å³, or 9%, with every sign right, which passed our check. In those oxides, Nb's in SrTiO₃ was 1% too large, and Sn's in In₂O₃ 37% too small. It has no layered host.", "mean_linear_strain_percent": -0.76, "by_axis_percent": {"across c": -0.751, "along c": -0.779}, "linear_strain_over_the_dopants'_density_ang3": -7.16, "gap's_further_change_eV": 0.072}, "bands": {"method": "Each method is a self-consistent run in VASP 6.6.1 (our patched build) on the structure above, with a Gaussian smearing of 0.08 eV and no spin–orbit coupling. Our own script unfolds its orbitals by projecting them on the host's Bloch states. A doped cell's band edge is where most of the weight of the host's edge state has gone, so the dopant's own states may lie in the gap beyond it. Where the dopant splits degenerate states, an edge or valley is the mean of those that fold onto one k-point of the cell. Changes are from the same cell with no dopant, and an edge's own shift is against the mean potential at the cores of the host's atoms beyond the dopant's neighbours. A share on an atom is that of the weight within all the atoms' spheres. Carriers count as free where over half of their orbital (or 35%, if that gives a whole number of them) lies on the host's few states nearest the edge, or nearly all on its nearest dozen, and the edge itself holds some. Two filled orbitals that share one such state evenly count as one. The plane waves reach 430 eV, with the PAW files In_d_GW, N_GW and Se_GW. Levels are from the doped cell's valence edge, and their ranges are over the k-points that were run. The dopant's own are the states with over a quarter of their weight on it, within the energies that were looked at. For these levels, an edge that isn't well defined is taken as the undoped cell's, aligned by the potential at the cores, or, in a cell with no free carriers or partly filled band, as its lowest empty level, if that is higher.", "known_error": "Which of a dopant's carriers are bound, and its own levels, weren't checked against measurements, and one dopant in a cell can't be a mixture of charge states. Mo on 6.25% of In₂O₃'s In sites has no free electrons here in HSE06, though measured Mo-doped films have 2 to 5×10²⁰ cm⁻³. In our tests on F in ZnO and Al in Si, a cutoff of 620 eV with finer grids moved the meta-GGAs' change of gap, Fermi level and mass by at most 1%. For Al in 54 atoms of Si, a finer k-mesh moved HSE06's by 3%, 1% and under 1%. The array's shape matters. For 147 dopants in two shapes of cell, scaled to one concentration, r²SCAN's change of gap differed by a median of 0.012 eV (28% of it), and for one in ten by over 0.04 eV, or more than its own size. ", "r²SCAN, a meta-GGA": {"k_mesh": "6×6×6, shifted off Γ", "spin": "It was started with a moment, and the array's moments are all parallel. An edge's level is the two spins' mean.", "outcome": "The dopant mixes so strongly with the host's valence band that its holes are neither clearly free nor clearly bound, so they are given no number, Fermi level or mass.", "moment_bohr_magnetons": {"cell": 0.99, "in_the_dopant's_sphere": 0.44, "in_its_neighbours'": -0.02}, "undoped_gap_eV": 0.814, "conduction_edge": {"shift_eV": -0.191, "weight_kept_percent": 84, "on_the_dopant_percent": 3.6, "split_in_the_majority_spin_between": [{"shift_eV": -0.221, "weight_percent": 84}, {"shift_eV": 0.609, "weight_percent": 9}], "minority_spin_over_majority_eV": 0.059}, "valence_edge": {"note": "It isn't well defined, since the dopant spreads its weight over levels that lie well apart.", "split_in_the_minority_spin_between": [{"shift_eV": -0.684, "weight_percent": 27}, {"shift_eV": 0.353, "weight_percent": 64}]}, "gap_between_the_cell's_filled_and_empty_bands_at_the_k_points_run_eV": -0.003, "impurity_bands_in_the_gap": [{"spin": "minority", "mean_eV": 0.25, "range_eV": [-0.05, 0.35], "filled_percent": 1, "on_the_dopant_percent": 41, "on_its_neighbours_percent": 9, "can_hold_electrons": 1}], "dopant's_own_levels": [{"shell": "p", "lies": "in the gap", "spin": "minority", "mean_eV": 0.25, "range_eV": [-0.05, 0.35], "filled_percent": 1, "on_the_dopant_percent": 42}], "energies_looked_at_eV": [-1.2, 3.4], "notes": ["The cell's own gap is negative, as its filled and empty bands overlap."]}, "TASK, a meta-GGA made for band gaps": {"k_mesh": "6×6×6, shifted off Γ", "spin": "It was started with a moment, and the array's moments are all parallel. An edge's level is the two spins' mean.", "outcome": "The dopant mixes so strongly with the host's valence band that its holes are neither clearly free nor clearly bound, so they are given no number, Fermi level or mass.", "moment_bohr_magnetons": {"cell": 1.0, "in_the_dopant's_sphere": 0.49, "in_its_neighbours'": -0.01}, "undoped_gap_eV": 1.502, "conduction_edge": {"shift_eV": -0.199, "weight_kept_percent": 83, "on_the_dopant_percent": 4.8, "split_in_the_majority_spin_between": [{"shift_eV": -0.219, "weight_percent": 83}, {"shift_eV": 0.504, "weight_percent": 11}], "minority_spin_over_majority_eV": 0.04}, "valence_edge": {"note": "It isn't well defined, since the dopant spreads its weight over levels that lie well apart.", "split_in_the_minority_spin_between": [{"shift_eV": -0.688, "weight_percent": 28}, {"shift_eV": 0.373, "weight_percent": 64}]}, "gap_between_the_cell's_filled_and_empty_bands_at_the_k_points_run_eV": 0.129, "impurity_bands_in_the_gap": [{"spin": "minority", "mean_eV": 0.24, "range_eV": [0.09, 0.37], "filled_percent": 0, "on_the_dopant_percent": 42, "on_its_neighbours_percent": 10, "can_hold_electrons": 1}], "dopant's_own_levels": [{"shell": "p", "lies": "in the gap", "spin": "minority", "mean_eV": 0.24, "range_eV": [0.09, 0.35], "filled_percent": 0, "on_the_dopant_percent": 43}], "energies_looked_at_eV": [-1.0, 4.2]}, "LAK, a meta-GGA made for gaps and bonding": {"k_mesh": "6×6×6, shifted off Γ", "spin": "It was started with a moment, and the array's moments are all parallel. An edge's level is the two spins' mean.", "outcome": "The dopant mixes so strongly with the host's valence band that its holes are neither clearly free nor clearly bound, so they are given no number, Fermi level or mass.", "moment_bohr_magnetons": {"cell": 0.99, "in_the_dopant's_sphere": 0.46, "in_its_neighbours'": -0.05}, "undoped_gap_eV": 1.152, "conduction_edge": {"shift_eV": -0.252, "weight_kept_percent": 79, "on_the_dopant_percent": 4.4, "split_in_the_majority_spin_between": [{"shift_eV": -0.288, "weight_percent": 78}, {"shift_eV": 0.493, "weight_percent": 13}], "minority_spin_over_majority_eV": 0.071}, "valence_edge": {"note": "It isn't well defined, since the dopant spreads its weight over levels that lie well apart.", "split_in_the_minority_spin_between": [{"shift_eV": -0.669, "weight_percent": 27}, {"shift_eV": 0.376, "weight_percent": 64}]}, "gap_between_the_cell's_filled_and_empty_bands_at_the_k_points_run_eV": 0.052, "impurity_bands_in_the_gap": [{"spin": "minority", "mean_eV": 0.28, "range_eV": [0.01, 0.38], "filled_percent": 0, "on_the_dopant_percent": 43, "on_its_neighbours_percent": 10, "can_hold_electrons": 1}], "dopant's_own_levels": [{"shell": "p", "lies": "in the gap", "spin": "minority", "mean_eV": 0.28, "range_eV": [0.01, 0.37], "filled_percent": 0, "on_the_dopant_percent": 44}], "energies_looked_at_eV": [-1.0, 3.6]}, "no_result": {"HSE06": "It wasn't run in this cell."}}, "run_times": ["PBEsol relaxation of a doped cell in VASP, 12 runs (64 atoms): 230 to 823 s each on 16 vCPUs (AMD EPYC, Intel Xeon).", "r²SCAN+rVV10 relaxation of a doped cell in VASP, 6 runs (32 to 64 atoms): 1,943 to 12,687 s each on 32 vCPUs (AMD EPYC, Intel Xeon).", "r²SCAN+rVV10 stress of the doped cell in VASP (32 atoms): 3,626 s on 32 vCPUs (AMD EPYC).", "r²SCAN+rVV10 stress of the undoped cell in VASP (32 atoms): 1,902 s on 32 vCPUs (Intel Xeon).", "r²SCAN bands of the doped cell in VASP (32 atoms): 1,832 s on 32 vCPUs (Intel Xeon).", "r²SCAN bands of the undoped cell in VASP (32 atoms): 1,465 s on 32 vCPUs (AMD EPYC).", "TASK bands of the doped cell in VASP (32 atoms): 2,327 s on 32 vCPUs (AMD EPYC).", "TASK bands of the undoped cell in VASP (32 atoms): 1,253 s on 32 vCPUs (Intel Xeon).", "LAK bands of the doped cell in VASP (32 atoms): 1,934 s on 32 vCPUs (Intel Xeon).", "LAK bands of the undoped cell in VASP (32 atoms): 904 s on 32 vCPUs (AMD EPYC)."]}